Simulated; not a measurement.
{"formula": "La5MnOs3O16", "space_group": "P-1", "property": "orbital make-up of the electronic states", "method": {"name": "r²SCAN+U (U = 1.7 eV on Mn), with Löwdin's projections of the states", "program": "our DFT code", "known_error": "In our tests on eleven compounds of Cr to Ni, VASP's U, which acts on other orbitals than our DFT code's, gave the d states 1 to 9 points more of the valence edge, in one made the lowest empty state another band's, and moved the d states' centre up by up to 0.4 eV and the anion's p down by up to 0.6 in the five where those were compared, while another choice of orbitals often changes a share by 10 to 60% of itself."}, "notes": ["Our DFT code projects the states on free atoms' orbitals, made orthogonal by Löwdin's method, and our own script averages over energy, so counts and shares are approximate.", "A shell's centre is the mean energy of the middle 80% of its filled states, over all its element's atoms, and its marks are the means around their 10% and 90% points. Its count includes its share of the bonds, so a formally empty shell has one too.", "What a shell has below the lowest energy that is counted, as in the 2s bands of N, O and F, is left out, so its count can be short.", "Energies are from the valence-band top, and states are counted down to −12 eV. A shell may have gaps between its marks, so its centre is a mean and needn't be a level. Weight in a distant band can pull a mark far out, and the centre too.", "The U lowers the filled states of the shell that it acts on and raises the empty ones, so these figures depend on its size.", "The shares of the highest filled and the lowest empty state are means over any states that are degenerate with them. Those within 0.3 eV can differ, since a flatter band nearby can outweigh that state.", "The rest of the states lies in shells that aren't named, such as most elements' outer s, or in no orbital, as between the atoms. Most metals' empty p shells aren't projected on, so their neighbours' counts and shares take in part of that weight.", "The d shell of La is wide enough to take in part of the neighbours' states, so its weight in the filled states can be too high.", "The f shell of La is empty in the free atom, so its count is mixed in from other states, and its weight in the filled states depends much on the projection.", "These states are calculated without spin–orbit coupling, which would split Os 5d.", "The remaining notes are on the crystal's structure and ground state.", "With spin–orbit coupling a gap in r²SCAN+U is usually too narrow, so it needn't be nearer the real one than the gap without.", "The magnetic orders were compared without spin–orbit coupling, which is strong on Os, and can change which is lowest.", "r²SCAN+U can choose the wrong magnetic order, or give one to a crystal that really has none."], "caution": "The crystal's structure or ground state is in some doubt; see the notes after the results.", "values": {"filled_shells": {"La 5d": {"electrons_per_atom": 1.1, "centre_eV": -4.07, "lower_mark_eV": -6.4, "upper_mark_eV": -1.7}, "La 4f": {"electrons_per_atom": 0.2, "centre_eV": -3.04, "lower_mark_eV": -5.4, "upper_mark_eV": -1.2}, "Mn 3d": {"electrons_per_atom": 5.1, "centre_eV": -2.63, "lower_mark_eV": -5.3, "upper_mark_eV": -0.4}, "Os 5d": {"electrons_per_atom": 5.3, "centre_eV": -4.74, "lower_mark_eV": -7.1, "upper_mark_eV": -0.3}, "O 2p": {"electrons_per_atom": 4.8, "centre_eV": -3.66, "lower_mark_eV": -6.3, "upper_mark_eV": -1.7}}, "shares_within_0.3_eV_of_the_valence_band_top_percent": {"O 2p": 45, "Os 5d": 40, "Mn 3d": 7, "La 5d": 4, "La 4f": 1, "the rest": 3}, "shares_within_0.3_eV_of_the_conduction_band_bottom_percent": {"Os 5d": 62, "O 2p": 27, "La 5d": 6, "La 4f": 2, "the rest": 2}, "shares_of_the_highest_filled_state_percent": {"O 2p": 46, "Os 5d": 45, "La 5d": 4, "La 4f": 1, "the rest": 3}, "shares_of_the_lowest_empty_state_percent": {"Os 5d": 61, "O 2p": 25, "La 5d": 11, "La 4f": 2, "the rest": 2}}, "structure": {"cell": {"a": 5.665, "b": 5.672, "c": 10.17, "alpha": 93.97, "beta": 93.65, "gamma": 90.82}, "sites": [["La", "1a", 0, 0, 0], ["La", "2i", 0.0312, 0.5043, 0.7078], ["La", "2i", 0.4911, 0.972, 0.296], ["Mn", "1h", 0.5, 0.5, 0.5], ["Os", "1b", 0, 0, 0.5], ["Os", "2i", 0.4476, 0.4462, 0.1074], ["O", "2i", 0.0771, 0.0763, 0.6877], ["O", "2i", 0.1782, 0.2912, 0.4665], ["O", "2i", 0.2137, 0.6897, 0.1309], ["O", "2i", 0.2303, 0.2234, 0.1751], ["O", "2i", 0.2962, 0.8179, 0.4953], ["O", "2i", 0.3014, 0.779, 0.8688], ["O", "2i", 0.3165, 0.3087, 0.9317], ["O", "2i", 0.4607, 0.4604, 0.7032]], "relaxed_in": "r²SCAN+U (U = 1.7 eV on Mn)", "starting_structure": "a calculated one from the Materials Project"}, "ground_state": {"method": "r²SCAN+U", "program": "our DFT code", "energy_above_hull_meV_per_atom": 0, "magnetic_order": "antiferromagnetic"}, "notes_on_the_results": {"notes": ["The remaining notes are on the crystal's structure and ground state.", "The ground state's band edges weren't searched for again with spin–orbit coupling, so its gap with that may be too wide.", "The crystal has moments on Os, which has no U, and in our tests on such compounds the gap in r²SCAN+U was typically a third of HSE06's."]}, "run_times": {"this_property": ["Our DFT code, r²SCAN+U single point with density of states (50 atoms, 75 k-points, 300-point k-mesh for the density of states, spin-polarised): 19 min on 16 vCPUs (AMD EPYC)."]}}